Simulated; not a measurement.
{"formula": "Ge3SiO8", "space_group": "P3_221", "property": "band gap under pressure", "method": {"name": "r²SCAN, from cells of slightly less and more volume with the shape and atoms relaxed, at 0 K", "program": "dft", "known_error": "In our tests of r²SCAN on nine mostly stiff crystals without moments, the gap's dE/d ln V was on average 1.0 eV from the measured one and its dE/dP 7 meV per GPa, though a soft crystal's error per GPa can be many times that."}, "notes": ["The remaining notes are on the crystal's structure and ground state.", "The gap in r²SCAN is typically 20 to 30% too narrow, by our tests."], "values": {"gap_slope_with_pressure_meV_per_GPa": 44.8, "gap_slope_with_log_volume_eV": -1.86, "least_direct_gap_slope_with_log_volume_eV": -1.7, "hydrostatic_bulk_modulus_GPa": 41.5}, "structure": {"cell": {"a": 9.944, "c": 5.6}, "sites": [["Ge", "3a", 0.2703, 0, "2/3"], ["Ge", "6c", 0.2274, 0.73, 0.0142], ["Si", "3a", 0.7774, 0, "2/3"], ["O", "6c", 0.0523, 0.7101, 0.109], ["O", "6c", 0.0579, 0.1987, 0.0944], ["O", "6c", 0.1476, 0.4494, 0.4339], ["O", "6c", 0.1943, 0.5485, 0.9233]], "relaxed_in": "r²SCAN", "starting_structure": "an ordered model of a disordered alloy, made by putting other elements into a structure from the Materials Project or the Crystallography Open Database and relaxing it with the learned potential PET-OMat"}, "ground_state": {"method": "r²SCAN", "program": "dft", "energy_above_hull_meV_per_atom": 51, "band_gap_eV": 4.61, "magnetic_order": "none"}, "notes_on_the_results": {"notes": ["With 2% less and more volume (steps of 0.02 in ln V), and the shape and atoms relaxed, the pressure changes by +0.86 and −0.80 GPa, which is a bulk modulus of 41.5 GPa. Each 1% of volume changes a by 0.41% and c by 0.19%.", "The r²SCAN gap changes by +36 meV when squeezed and by −38 meV when stretched, so dE/d ln V is −1.86 eV and dE/dP is 44.8 meV per GPa.", "The least direct gap changes by +33 meV when squeezed and by −35 meV when stretched, so its dE/d ln V is −1.70 eV and its dE/dP is 40.9 meV per GPa."]}, "run_times": {"this_property": ["r²SCAN relaxation in a fixed cell, 5 runs (36 atoms, 112 k-points): from 22 s (1 step) to 63 s (5 steps) on 16 vCPUs (AMD EPYC), summing to 3.2 min.", "r²SCAN single point with band energies, 3 runs (36 atoms, 36 k-points): from 18 s (bands at 22 k-points) to 22 s (bands at 23 k-points) on 16 vCPUs (AMD EPYC), summing to 61 s.", "Together these used 67 vCPU-minutes."]}}